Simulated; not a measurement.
{"formula": "CuGaSnSe4", "space_group": "I-4", "property": "Seebeck coefficient against doping and temperature", "of": {"carriers": "electrons"}, "method": {"name": "Boltzmann equation at a constant relaxation time, on HSE06's bands with spin–orbit coupling, as our own script fitted them to its levels and r²SCAN's", "program": "The DFT code and BoltzTraP2 26.3.1", "known_error": "In our tests on 16 doped crystals with gaps under 1 eV in r²SCAN, it missed 66 measured coefficients by 20 μV/K in the median, and nine in ten by under 70."}, "notes": ["BoltzTraP2 interpolated the bands from 266 k-points that symmetry leaves distinct, and misses further points near the edges by about 2 meV.", "Each mass is that of one parabolic band with as many electrons and the same conductivity or Seebeck coefficient.", "The values without an axis are for grains of all orientations side by side.", "While one sign of carrier conducts, the coefficient depends on how the relaxation time changes with energy, and not on its length. The second set of values has scattering in proportion to the density of states, which in doped crystals missed measurements by more, nearly always falling short, and sometimes had the wrong sign.", "Doping only moves the Fermi level in the static crystal's bands, which is crude at 10²¹ per cm³. Phonon drag and polarons are left out, and whether the crystal can be so doped or so heated isn't calculated.", "The remaining notes are on the crystal's structure and ground state.", "r²SCAN+rVV10 puts Cu's and Ag's filled d levels too high, so such a compound's gap is typically 0.6 to 1.1 eV too narrow, and can close."], "caution": "Some of these results are doubtful; see the notes after them.", "structure": {"cell": {"a": 5.562, "c": 11.108}, "sites": [["Cu", "2a", 0, 0, 0], ["Ga", "2b", 0, 0, 0.5], ["Sn", "2c", 0, 0.5, 0.25], ["Se", "8g", 0.2249, 0.2737, 0.8746]], "relaxed_in": "r²SCAN+rVV10", "starting_structure": "a calculated one from the Materials Project"}, "values": {"net_doping_per_cm3": [1e+18, 1e+19, 1e+20, 1e+21], "seebeck_coefficient_microvolt_per_K": {"300 K": [-264, -103, -56, null], "600 K": [-369, -192, -110, null], "900 K": [-469, -284, -166, null]}, "seebeck_coefficient_with_scattering_by_density_of_states_microvolt_per_K": {"300 K": [-208, -59, 34, null], "600 K": [-295, -114, 18, null], "900 K": [-360, -170, -16, null]}, "seebeck_coefficient_by_axis_microvolt_per_K": {"a": {"300 K": [-265, -105, -59, null], "600 K": [-373, -196, -118, null], "900 K": [-477, -294, -177, null]}, "c": {"300 K": [-260, -99, -47, null], "600 K": [-359, -179, -82, null], "900 K": [-439, -251, -116, null]}}, "conductivity_over_relaxation_time_1e18_per_ohm_m_s": {"300 K": [0.16, 1.4, 9.0, null], "600 K": [0.14, 1.2, 8.2, null], "900 K": [0.1, 0.98, 7.1, null]}, "conductivity_over_relaxation_time_by_axis_1e18_per_ohm_m_s": {"a": {"300 K": [0.18, 1.6, 11, null], "600 K": [0.15, 1.4, 9.9, null], "900 K": [0.12, 1.1, 8.7, null]}, "c": {"300 K": [0.12, 1.1, 5.7, null], "600 K": [0.099, 0.9, 5.0, null], "900 K": [0.07, 0.65, 3.9, null]}}, "undoped_seebeck_coefficient_microvolt_per_K": {"900 K": -403}, "undoped_seebeck_coefficient_with_scattering_by_density_of_states_microvolt_per_K": {"900 K": -719}, "undoped_seebeck_coefficient_by_axis_microvolt_per_K": {"a": {"900 K": -458}, "c": {"900 K": -237}}, "undoped_conductivity_over_relaxation_time_1e18_per_ohm_m_s": {"900 K": 0.0015}, "undoped_conductivity_over_relaxation_time_by_axis_1e18_per_ohm_m_s": {"a": {"900 K": 0.0017}, "c": {"900 K": 0.0012}}, "undoped_carriers_of_each_sign_per_cm3": {"900 K": 1.1e+16}, "fermi_level_above_the_conduction_band_bottom_eV": {"300 K": [-0.01, 0.09, 0.31, null], "600 K": [-0.09, 0.06, 0.27, null], "900 K": [-0.2, -0.02, 0.21, null]}, "conductivity_mass_in_electron_masses": {"300 K": [0.18, 0.2, 0.31, null], "600 K": [0.21, 0.23, 0.34, null], "900 K": [0.27, 0.29, 0.4, null]}, "seebeck_mass_in_electron_masses": {"300 K": [0.16, 0.17, 0.41, null], "600 K": [0.19, 0.21, 0.44, null], "900 K": [0.28, 0.3, 0.51, null]}, "highest_power_factor_over_relaxation_time_1e10_W_per_m_K2_s": {"300 K": 5.3, "600 K": 18, "900 K": 33}, "doping_at_that_power_factor_per_cm3": {"300 K": 5e+20, "600 K": 6e+20, "900 K": 7e+20}, "seebeck_coefficient_at_that_power_factor_microvolt_per_K": {"300 K": -43, "600 K": -77, "900 K": -103}, "with_a_coefficient_of_at_least_100_microvolt_per_K": {"highest_power_factor_over_relaxation_time_1e10_W_per_m_K2_s": {"300 K": 1.6, "600 K": 14}, "doping_at_that_power_factor_per_cm3": {"300 K": 6e+18, "600 K": 2e+20}, "seebeck_coefficient_at_that_power_factor_microvolt_per_K": {"300 K": -132, "600 K": -100}}, "gap_of_these_bands_eV": 1.31}, "ground_state": {"method": "r²SCAN+rVV10", "program": "dft", "energy_above_hull_meV_per_atom": 12, "magnetic_order": "none"}, "notes_on_the_results": {"notes": ["The bands are r²SCAN's, corrected by a fit to HSE06's own levels at 36 k-points. Near the edges the fit misses a point that is left out of it by about 5 meV, on average.", "The bands have a gap of 1.31 eV, against a gap of 0.73 eV in r²SCAN with spin–orbit coupling.", "Within 0.3 eV of their bottom, the conduction bands have minima at Γ (one valley) and at the zone-boundary point k = (0.5, 0.5, 0) (2 valleys, 0.28 eV higher). Here k is in the reciprocal axes of the conventional cell. Valleys with a barrier of under 15 meV between them count as one.", "The undoped values hang on the gap, and the coefficient above all on the assumption that electrons and holes have the same relaxation time. At 900 K they hold only for a perfect crystal, since a real one's defects can outnumber so few carriers. At 300 and 600 K the gap is too wide for the sums to give them.", "A null Seebeck coefficient at one doping is where the Fermi level would lie over 0.5 eV beyond the gap, which wasn't calculated.", "The highest power factor is sought among the dopings of 10¹⁷ to 10²¹ per cm³ that give the coefficient the carriers' own sign, and leave the Fermi level within 0.5 eV of the gap. At 300 and 600 K its coefficient is under 100 μV/K in size, so the carriers' own conduction of heat would leave a poor thermoelectric."]}, "run_times": {"this_property": ["r²SCAN single point, 2 runs (7 atoms): 9 s (4×4×4 k-mesh) and 17 s (245 k-points) on 4 vCPUs (AMD EPYC).", "r²SCAN single point with band energies, 2 runs (7 atoms, 128 k-points): 12 s (bands at 3 k-points) and 30 s (bands at 126 k-points) on 4 vCPUs (AMD EPYC).", "r²SCAN+SOC single point with band energies, 7 runs (7 atoms, 128 k-points): from 6 s (bands at 6 k-points) to 49 s (bands at 116 k-points) on 16 vCPUs, summing to 2.9 min.", "Gaussian-process model of a hybrid's correction to the bands, 3 runs: 1 to 2 s each on 4 vCPUs (AMD EPYC), summing to 4 s.", "HSE06+SOC single point with band energies, 2 runs (7 atoms, 3×3×3 k-mesh, light settings): 61 s (bands at 12 k-points) and 90 s (bands at 18 k-points) on 16 vCPUs (Intel Xeon).", "BoltzTraP2, band interpolation and Boltzmann transport (7 atoms, 10 bands, 266 irreducible k-points): 20 s on 4 vCPUs (AMD EPYC).", "BoltzTraP2, band interpolation and search for valleys (7 atoms, 10 bands, 266 irreducible k-points): 17 s on 4 vCPUs (AMD EPYC).", "Together these used 93 vCPU-minutes."]}}